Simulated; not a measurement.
{"formula": "TiMo3N4", "space_group": "Pm-3m", "property": "band gap", "method": {"name": "HSE06, without phonons or spin–orbit coupling", "program": "dft", "known_error": "In our tests HSE06 left no gap in two magnets that are measured to have one of about 1 eV or more."}, "notes": ["The calculation keeps the crystal's symmetry, so it could miss a gap that needs orbitals or charges to order, or atoms to pair.", "Spin–orbit coupling, which is left out, can open a gap in a partly filled 4d or 5d shell."], "caution": "The crystal's structure or ground state is in some doubt; see the notes after the results.", "values": {"band_gap_eV": 0.0}, "structure": {"cell": {"a": 4.32}, "sites": [["Ti", "1a", 0, 0, 0], ["Mo", "3c", 0, 0.5, 0.5], ["N", "1b", 0.5, 0.5, 0.5], ["N", "3d", 0.5, 0, 0]], "relaxed_in": "r²SCAN", "starting_structure": "an ordered model of a disordered alloy, made by putting other elements into a structure from the Materials Project or the Crystallography Open Database and relaxing it with the learned potential PET-OMat"}, "ground_state": {"method": "r²SCAN", "program": "dft", "energy_above_hull_meV_per_atom": 311, "band_gap_eV": 0.0, "magnetic_order": "ferrimagnetic"}, "notes_on_the_results": {"notes": ["Neither spin has a gap at the Fermi level in HSE06.", "The remaining notes are on the crystal's structure and ground state.", "Only some starts reach its moments, and DFT often gives such a metal moments that the real one lacks, so this one's may not be real."]}, "run_times": {"this_property": ["HSE06 single point with band energies (8 atoms, 250 k-points, bands at 8 k-points, spin-polarised): 4.2 min on 16 vCPUs (AMD EPYC).", "PBEsol+U single point, 8 runs (8 atoms, 32 k-points, spin-polarised): 3 to 7 s each on 4 vCPUs (AMD EPYC), summing to 31 s.", "PBEsol+U search for the lowest filling of the orbitals (8 atoms, 32 k-points, spin-polarised, light settings): 29 s on 4 vCPUs (AMD EPYC).", "HSE06 single point with band energies, with its SCF unconverged, 2 runs (8 atoms, 250 k-points, bands at 8 k-points, spin-polarised): 37 to 66 s each on 16 vCPUs (AMD EPYC).", "Together these used 99 vCPU-minutes."]}}